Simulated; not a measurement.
{"material": "amorphous As₂₀Ge₁₅Se₄₅Te₂₀", "nominal_atomic_percent": {"As": 20.0, "Ge": 15.0, "Se": 45.0, "Te": 20.0}, "how_its_cells_were_made": "A learned potential (a NEP) cooled 6 melts of about 100 atoms (starting temperature 1200 K) at 0.7 K/ps, under 0.3 GPa, and another, PET-MAD, annealed them. VASP, in r²SCAN+rVV10 without spin, then relaxed each glass's atoms and volume at 0 K. The melts were cooled under a load, which was chosen to bring six trial glasses near their measured densities. So fast a quench leaves more disorder than a real glass has, and the composition may really crystallise or unmix.", "cell": "Number 2 of 6. One cell's values scatter about the glass's.", "atoms_in_the_cell": {"As": 20, "Ge": 15, "Se": 45, "Te": 20}, "structure": {"method": "A learned potential's quench, last relaxed in r²SCAN+rVV10 by our DFT code.", "cubic_cell_side_angstrom": 14.635, "positions_angstrom": {"As": [[0.17, 6.94, 9.1], [11.13, 13.78, 11.28], [9.28, 6.14, 10.21], [14.16, 7.62, 11.43], [13.86, 2.77, 3.54], [6.2, 3.14, 10.37], [6.41, 7.17, 11.84], [0.23, 0.58, 7.22], [5.82, 6.95, 9.41], [9.91, 4.03, 14.34], [12.24, 4.83, 8.7], [9.58, 14.13, 2.19], [12.91, 13.11, 1.13], [12.45, 0.85, 10.0], [4.84, 1.04, 10.34], [5.93, 2.99, 12.84], [5.65, 12.56, 3.41], [1.76, 1.87, 8.72], [3.69, 10.45, 12.91], [6.33, 4.11, 1.59]], "Ge": [[4.44, 8.84, 4.95], [8.12, 12.48, 1.07], [11.64, 10.28, 10.35], [13.08, 8.11, 7.74], [11.97, 5.57, 1.61], [4.26, 5.87, 3.92], [7.0, 10.5, 12.95], [1.48, 12.52, 0.04], [3.1, 4.05, 1.04], [0.43, 5.56, 14.11], [13.83, 14.17, 3.24], [11.93, 7.97, 4.29], [5.99, 14.32, 6.0], [1.58, 11.09, 3.47], [10.18, 10.36, 3.22]], "Se": [[4.02, 1.52, 12.53], [11.93, 9.11, 2.18], [7.65, 13.32, 4.64], [11.51, 5.64, 3.97], [14.47, 14.15, 14.2], [0.97, 1.15, 3.23], [6.59, 9.51, 5.7], [10.26, 13.05, 9.14], [14.09, 6.59, 1.4], [2.17, 7.15, 13.69], [2.39, 12.97, 2.21], [3.33, 12.81, 13.26], [5.39, 11.05, 11.27], [13.53, 5.44, 12.3], [5.44, 9.86, 14.59], [4.69, 2.32, 1.35], [7.89, 5.32, 12.06], [4.26, 14.29, 4.4], [6.25, 4.57, 3.94], [1.7, 9.28, 1.92], [2.29, 4.84, 3.12], [10.48, 4.08, 10.18], [8.04, 10.35, 2.2], [10.18, 6.37, 0.29], [11.81, 8.17, 11.42], [11.12, 6.71, 7.61], [10.92, 12.64, 3.54], [10.08, 9.12, 5.25], [12.64, 11.92, 11.77], [1.19, 3.35, 14.47], [11.15, 14.53, 0.34], [2.94, 10.65, 5.36], [11.98, 3.35, 0.82], [12.56, 10.38, 8.15], [13.52, 13.84, 8.64], [12.26, 1.08, 4.21], [4.7, 7.92, 2.78], [8.29, 8.69, 12.14], [8.7, 12.1, 13.44], [6.03, 13.57, 1.25], [7.67, 5.83, 8.41], [6.19, 1.87, 6.97], [9.9, 1.54, 7.76], [13.98, 8.28, 5.5], [0.42, 3.45, 9.97]], "Te": [[2.53, 12.94, 9.88], [4.33, 5.92, 14.38], [0.23, 10.24, 0.08], [14.09, 11.95, 4.67], [12.0, 2.79, 6.94], [1.04, 10.73, 10.55], [8.62, 2.91, 1.77], [3.67, 6.71, 6.28], [2.17, 8.62, 9.06], [4.26, 4.95, 10.16], [7.23, 14.59, 10.76], [9.13, 10.92, 10.01], [8.39, 2.65, 6.01], [14.55, 4.27, 5.74], [2.34, 3.23, 6.54], [7.79, 1.18, 13.19], [2.23, 13.49, 7.22], [5.73, 10.15, 7.99], [6.16, 12.91, 8.17], [14.38, 1.6, 11.62]]}}, "density": {"method": "The volume that VASP's r²SCAN+rVV10 gave after the learned potential's quench.", "known_error": "It was about 4% under the measured density in 32 chalcogenide glasses and films.", "g_per_cm3": 4.61}, "thermal_conductivity": {"method": "Calculated by the harmonic theory of Allen and Feldman, in r²SCAN+rVV10 without spin, by our plane-wave PAW DFT code. That relaxed the cell's atoms again at its volume, to 0.003 eV/Å, and found its force constants by perturbation theory, at 300 eV and Γ. They were interpolated to 4×4×4 wavevectors, with the long-ranged forces of the Born charges. A mode's diffusivity sums its couplings to the others by the heat flux, and we gave that sum's delta function a Gaussian's standard deviation of 0.36 meV, which is four spacings of the lower half of the modes. The modes have Bose–Einstein statistics, and the structure is frozen at every temperature. Anharmonicity, the long free paths of sound waves, any electrons' heat and a film's interfaces are left out.", "known_error": "It usually reads low, and it failed its check on changes. For about 35 chalcogenide glasses and films at room temperature, it gave a median of about 0.75 of the measured value, and 0.6 to 1.15 for eight in ten. Most bulk selenides read about 0.7, as did Ge₂Sb₂Te₅, the best-measured film, while one laboratory's films and two Te-rich glasses mostly read high. It followed the changes among bulk Ge–Ga–Se glasses, but among like tellurides it did worse than assuming none. Other temperatures are unchecked, and many such glasses soften or crystallise below 600 K.", "at_300_k_w_per_m_k": 0.122, "along_x_y_and_z_at_300_k_w_per_m_k": [0.123, 0.123, 0.121], "by_temperature_w_per_m_k": {"100 K": 0.112, "150 K": 0.118, "200 K": 0.12, "250 K": 0.122, "300 K": 0.122, "400 K": 0.123, "500 K": 0.123, "600 K": 0.124}}, "dielectric_response": {"method": "Perturbation theory in r²SCAN+rVV10 by our DFT code, on one shifted k-point, with the ions' part from the harmonic modes at Γ. One soft mode can dominate that part in a cell.", "known_error": "These weren't checked against measurements, and defect levels in a quenched cell's gap can inflate them. In 99 chalcogenide cells the electronic constant was a median 6% above that of a method in VASP, and the static one 9%. In this cell, the program warned that the k-points may be too few for this response.", "electronic_dielectric_constant": 8.64, "static_dielectric_constant": 11.3, "mean_born_charges_e": {"As": 1.17, "Ge": 2.44, "Se": -1.24, "Te": -0.2}}, "run_times": ["r²SCAN+rVV10 relaxation, perturbation theory with a field and Allen–Feldman sums in our DFT code (100 atoms): 1,401 s on 16 vCPUs (AMD EPYC)."]}